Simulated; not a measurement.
{"material": "P4₂/mnm TaO₂(100) on I4/mmm TiAl₃(101)", "family": "joints between two conductors", "design": {"substrate": "TiAl3", "film": "TaO2", "fit": 1}, "method": "One abrupt interface between two stoichiometric slabs in vacuum, at 0 K, with the film strained to the substrate. Indices are on the axes of each space group's standard setting. Each crystal was relaxed beforehand in r²SCAN+rVV10 in VASP. The learned potential PET-MAD ranked its faces and endings, and with D3 chose the arrangement, and but for magnetic metals and some other magnets set the film's thinning and inner displacements and each slab's far face, which DFT holds as they are. r²SCAN+rVV10 in our DFT code (PAW, 480 eV, dipole correction) relaxed up to 6 Å on each side of the interface, and the same atoms of each slab alone, for up to three pairs of endings. The values are those of the pair with the highest work of separation less the cost of its two cuts, which is the potential's less what the bare slabs gain in DFT.", "check_against_measurements": {"summary": "The works were compared with published values for 30 pairs. The 6 pairs of solid elements, whose values rest on estimated surface energies, were 0.27 J/m² off (root mean square), but the 24 of a metal on a carbide, nitride or boride, mostly measured as liquid drops and then raised by 28% (the median by which the solid metals' calculated surface energies exceed their liquids' measured surface tensions), were 1.3 J/m² too high on average, and their differences hardly beat predicting none (1.15 against 1.26 J/m²). The work functions of 41 faces, nearly all of elements, were 0.31 eV off, and 0.11 eV too low on average. Works between other compounds, and the distance, are unchecked. About a fifth of the library was added after this comparison: most of its magnets, ordered alloys and semimetals, every crystal of over 24 atoms, and those with Pr, Nd or a noble gas.", "properties": {"work of separation": {"bar": "missed, with an error in a change of 1.18 J/m², against a bar of 0.45 and 1.44 for predicting no change", "least_change_taken_as_resolved": "1.45 J/m²"}, "contact potential": {"bar": "missed, with an error in a change of 0.41 eV, against a bar of 0.30 and 0.82 for predicting no change", "least_change_taken_as_resolved": "0.45 eV"}}}, "warnings": ["Nothing tests how far the two crystals would react in time, or whether this interface could be grown. Other faces, endings or oxygen contents can give very different values."], "caution": "Some of these results are doubtful; see the notes after them.", "substrate": {"formula": "TiAl3", "space_group": "I4/mmm", "lattice_lengths_A": [3.816, 3.816, 8.548], "face": "(101)", "cells_in_the_ending": 1, "outer_planes_before_relaxing": "Al, Ti at 0.9 Å, Al at 1.7 Å, Al at 2.6 Å", "on_the_relaxed_bare_face": "each element's outermost atom lies at a depth of 0.0 Å for Al and 0.8 Å for Ti", "bare_work_function_eV": 4.47}, "film": {"formula": "TaO2", "space_group": "P4_2/mnm", "lattice_lengths_A": [4.948, 4.948, 2.853], "face": "(100)", "cells_in_the_ending": 1, "outer_planes_before_relaxing": "O, Ta at 1.1 Å, O at 2.1 Å, O at 2.5 Å", "on_the_relaxed_bare_face": "each element's outermost atom lies at a depth of 0.0 Å for O and 1.4 Å for Ta", "note": "The lattice lengths are the unstrained crystal's, and the bare levels the strained film's.", "bare_work_function_eV": 4.74}, "fit": "5 cells of TaO₂(100) on 4 of TiAl₃(101), with [01-2] along [1-3-1], in 71.4 Å² and 139 atoms; the film is strained by +3.6% and −2.3% in the plane and −1.1% along its normal", "values": {"work_of_separation_J_per_m2": 2.12, "shortest_distance_across_A": 1.78, "contact_potential_eV": 0.27}, "standard_errors": {}, "definitions": {"work_of_separation_J_per_m2": "The energy to part the interface into two relaxed slabs, with the film still strained.", "shortest_distance_across_A": "The shortest distance between an atom of the substrate and one of the film.", "contact_potential_eV": "The film's work function less the substrate's, on the bare faces that join."}, "search": ["the learned potential PET-MAD, with D3's dispersion, relaxed 32 placings of 2 pairs of endings, and has a work of separation of 1.89 J/m² for this one", "TiAl₃ ends, before relaxing and in one cell of its face, in Al, Ti at 0.9 Å, Al at 1.7 Å, Al at 2.6 Å", "TaO₂ ends, before relaxing and in one cell of its face, in O, Ta at 1.1 Å, O at 2.1 Å, O at 2.5 Å"], "other_endings": ["in the same DFT with TiAl₃ ending in Al, Al at 0.9 Å, Ti at 1.7 Å, Al at 2.6 Å, which ranks 0.83 J/m² behind: contact potential +0.68 eV and work of separation 1.29 J/m², with a bare work function of 4.07 eV for TiAl₃ and O–Al nearest across (its joined cell's furthest atom, of O, moved 0.86 Å; less sure, for a rearranged bare slab)"], "bonding": "shortest distance across 1.78 Å (O–Al, the film's atom first); contacts within 1.17 times their covalent radii and 0.7 Å of both atoms' shortest: O–Al 5.6 per nm² at 1.78–1.86 Å, O–Ti 7.0 per nm² at 2.06–2.25 Å, Ta–Al 4.2 per nm² at 2.68–3.18 Å, Ta–Ti 1.4 per nm² at 2.89 Å", "structure": {"cell_A": [[5.723, 4.681, 0.0], [-3.816, 9.361, 0.0], [0.0, 0.0, 40.32]], "symbols": "Al Al Ti Al Al Al Ti Al Al Al Ti Al Al Al Ti Al Al Al Ti Al Al Al Ti Al Al Al Ti Al Al Al Ti Al Al Al Ti Al Al Al Ti Al Al Al Ti Al Al Al Ti Al Al Al Ti Al Al Al Ti Al Al Al Ti Al Al Al Ti Al O Ta O O Ta O O Ta O O Ta O O Ta O O Ta O O Ta O O Ta O O Ta O O Ta O O Ta O O Ta O O Ta O O Ta O O Ta O O Ta O O Ta O O Ta O O Ta O O Ta O O Ta O O Ta O O Ta O O Ta O O Ta O", "substrate_atoms": 64, "positions_from_the_learned_potential_A": [[-0.0, 8.22, 7.29], [1.9, 6.54, 8.04], [-0.0, 4.69, 8.87], [-0.0, 7.41, 9.8], [1.91, 5.46, 10.64], [1.91, 8.2, 11.5], [-0.0, 6.25, 12.37], [-0.0, 8.98, 13.24], [1.91, 7.03, 14.11], [0.0, 5.06, 14.99], [-0.01, 7.79, 15.8], [1.94, 5.84, 16.71], [1.81, 8.61, 17.53], [-0.07, 6.49, 18.27], [3.38, 9.37, 19.52], [1.82, 7.04, 19.81], [1.9, 12.9, 7.29], [-1.91, 6.54, 8.04], [1.91, 9.37, 8.87], [1.91, 12.09, 9.8], [-1.91, 5.46, 10.64], [-1.91, 8.2, 11.5], [1.91, 10.93, 12.37], [1.91, 13.66, 13.24], [-1.91, 7.03, 14.11], [1.88, 9.75, 14.94], [1.94, 12.5, 15.8], [-1.97, 5.81, 16.65], [-1.83, 8.64, 17.55], [1.95, 11.4, 18.33], [0.13, 9.51, 19.56], [-1.64, 7.45, 19.98], [1.9, 3.54, 7.29], [-0.0, 11.22, 8.04], [-1.91, 9.37, 8.87], [1.91, 2.73, 9.8], [-0.0, 10.14, 10.64], [3.81, 3.52, 11.5], [1.91, 1.57, 12.37], [1.91, 4.3, 13.24], [-0.0, 11.71, 14.11], [-1.89, 9.78, 14.96], [1.91, 3.15, 15.89], [0.01, 10.57, 16.7], [3.91, 3.93, 17.57], [1.99, 1.95, 18.48], [-3.63, 9.43, 19.42], [0.25, 12.34, 20.09], [3.81, 8.22, 7.29], [-0.0, 1.86, 8.04], [3.81, 4.69, 8.87], [3.81, 7.41, 9.8], [-0.0, 0.78, 10.64], [-0.0, 3.52, 11.5], [3.82, 6.25, 12.37], [3.82, 8.98, 13.24], [-0.0, 2.35, 14.11], [3.83, 5.08, 14.97], [3.79, 7.8, 15.85], [0.06, 1.18, 16.71], [-0.11, 3.81, 17.67], [3.89, 6.56, 18.4], [1.89, 4.49, 19.32], [-0.67, 2.96, 20.67], [-2.37, 7.71, 33.03], [2.8, 11.03, 31.75], [0.99, 7.01, 31.0], [-1.54, 6.03, 30.48], [-0.25, 7.27, 29.38], [0.7, 5.7, 28.4], [-1.64, 7.58, 28.03], [2.82, 11.01, 26.95], [1.19, 6.97, 25.93], [-1.44, 6.1, 25.66], [-0.2, 7.23, 24.47], [0.68, 5.61, 23.45], [-1.64, 7.57, 23.19], [2.84, 11.05, 22.03], [1.24, 7.05, 21.53], [-1.98, 10.52, 33.03], [-2.54, 9.16, 31.75], [1.37, 9.81, 31.0], [-1.16, 8.84, 30.48], [0.13, 10.08, 29.38], [1.08, 8.51, 28.4], [-1.26, 10.38, 28.03], [-2.52, 9.14, 26.95], [1.54, 9.8, 25.94], [-1.07, 8.86, 25.55], [0.16, 10.13, 24.48], [1.06, 8.57, 23.59], [-1.21, 10.34, 23.01], [-2.54, 9.06, 22.04], [1.62, 9.69, 20.95], [2.21, 3.97, 33.03], [1.66, 2.61, 31.75], [1.75, 12.62, 31.0], [-0.78, 11.65, 30.48], [0.51, 12.89, 29.38], [1.46, 11.31, 28.4], [2.94, 3.83, 28.03], [1.68, 2.59, 26.95], [1.9, 12.59, 25.9], [-0.79, 11.63, 25.56], [0.49, 12.8, 24.47], [1.39, 11.3, 23.4], [2.93, 3.67, 22.93], [2.08, 2.25, 21.51], [1.64, 12.72, 21.17], [2.59, 6.78, 33.03], [2.04, 5.41, 31.75], [0.22, 1.39, 31.0], [3.42, 5.09, 30.48], [4.71, 6.34, 29.38], [5.66, 4.76, 28.4], [3.32, 6.64, 28.03], [2.06, 5.4, 26.95], [0.36, 1.35, 25.94], [3.42, 5.08, 25.5], [4.76, 6.26, 24.48], [5.61, 4.76, 23.53], [3.35, 6.53, 22.99], [2.1, 5.28, 22.07], [0.21, 1.38, 21.16], [2.98, 9.58, 33.03], [2.42, 8.22, 31.75], [0.61, 4.2, 31.0], [3.8, 7.9, 30.48], [-0.63, 4.46, 29.38], [0.32, 2.89, 28.4], [3.7, 9.45, 28.03], [2.44, 8.21, 26.95], [0.76, 4.16, 25.98], [3.87, 7.86, 25.53], [-0.61, 4.58, 24.58], [0.02, 2.94, 23.62], [3.67, 9.59, 23.27], [2.64, 8.33, 22.11], [0.86, 3.9, 21.17]], "relaxed_positions_A": [[-0.0, 8.22, 7.29], [1.9, 6.54, 8.04], [-0.0, 4.69, 8.87], [-0.0, 7.41, 9.8], [1.91, 5.46, 10.64], [1.91, 8.2, 11.5], [0.0, 6.25, 12.37], [0.0, 8.98, 13.24], [1.91, 7.03, 14.11], [0.01, 5.06, 15.01], [-0.0, 7.8, 15.84], [1.93, 5.85, 16.75], [1.83, 8.63, 17.59], [-0.08, 6.5, 18.31], [3.35, 9.41, 19.63], [1.79, 7.08, 19.88], [1.9, 12.9, 7.29], [-1.91, 6.54, 8.04], [1.91, 9.37, 8.87], [1.91, 12.09, 9.8], [-1.91, 5.46, 10.64], [-1.91, 8.2, 11.5], [1.91, 10.93, 12.37], [1.91, 13.66, 13.24], [-1.91, 7.03, 14.11], [1.89, 9.76, 14.96], [1.93, 12.51, 15.82], [-1.96, 5.84, 16.66], [-1.86, 8.7, 17.59], [1.94, 11.43, 18.32], [0.15, 9.58, 19.63], [-1.69, 7.5, 19.98], [1.9, 3.54, 7.29], [-0.0, 11.22, 8.04], [-1.91, 9.37, 8.87], [1.91, 2.73, 9.8], [-0.0, 10.14, 10.64], [3.81, 3.52, 11.5], [1.91, 1.57, 12.37], [1.91, 4.3, 13.24], [0.0, 11.71, 14.11], [-1.89, 9.78, 14.97], [1.9, 3.17, 15.9], [0.01, 10.58, 16.7], [3.91, 3.96, 17.63], [2.03, 2.01, 18.48], [-3.62, 9.59, 19.52], [0.27, 12.32, 20.16], [3.81, 8.22, 7.29], [-0.0, 1.86, 8.04], [3.81, 4.69, 8.87], [3.81, 7.41, 9.8], [-0.0, 0.78, 10.64], [-0.0, 3.52, 11.5], [3.82, 6.25, 12.37], [3.82, 8.98, 13.24], [0.0, 2.35, 14.11], [3.82, 5.08, 14.99], [3.8, 7.81, 15.87], [0.05, 1.2, 16.73], [-0.11, 3.82, 17.75], [3.87, 6.59, 18.46], [1.9, 4.5, 19.44], [-0.59, 3.01, 20.66], [-2.32, 7.72, 33.12], [2.85, 11.04, 31.85], [1.04, 7.02, 31.09], [-1.49, 6.04, 30.58], [-0.2, 7.28, 29.48], [0.75, 5.71, 28.49], [-1.59, 7.59, 28.13], [2.87, 11.03, 27.04], [1.23, 6.97, 26.0], [-1.4, 6.22, 25.76], [-0.15, 7.25, 24.57], [0.66, 5.61, 23.52], [-1.56, 7.61, 23.25], [2.87, 11.12, 22.14], [1.34, 7.05, 21.6], [-1.93, 10.53, 33.12], [-2.49, 9.17, 31.85], [1.42, 9.83, 31.09], [-1.11, 8.85, 30.58], [0.18, 10.09, 29.48], [1.13, 8.52, 28.49], [-1.21, 10.4, 28.13], [-2.47, 9.15, 27.04], [1.58, 9.82, 26.01], [-1.03, 8.87, 25.64], [0.19, 10.16, 24.58], [1.12, 8.6, 23.67], [-1.22, 10.35, 23.17], [-2.48, 9.07, 22.14], [1.63, 9.65, 21.06], [2.26, 3.98, 33.12], [1.71, 2.62, 31.85], [1.8, 12.63, 31.09], [-0.73, 11.66, 30.58], [0.56, 12.9, 29.48], [1.51, 11.33, 28.49], [2.99, 3.84, 28.13], [1.73, 2.6, 27.04], [1.95, 12.6, 25.97], [-0.74, 11.64, 25.67], [0.53, 12.84, 24.58], [1.36, 11.35, 23.42], [2.94, 3.68, 23.08], [2.12, 2.29, 21.65], [1.71, 12.81, 21.15], [2.64, 6.79, 33.12], [2.09, 5.43, 31.85], [0.27, 1.4, 31.09], [3.47, 5.11, 30.58], [4.76, 6.35, 29.48], [5.71, 4.77, 28.49], [3.37, 6.65, 28.13], [2.11, 5.41, 27.04], [0.42, 1.35, 25.99], [3.45, 5.1, 25.59], [4.8, 6.27, 24.57], [5.62, 4.76, 23.56], [3.42, 6.56, 23.0], [2.11, 5.28, 22.17], [0.25, 1.44, 21.21], [3.03, 9.6, 33.12], [2.47, 8.23, 31.85], [0.66, 4.21, 31.09], [3.85, 7.91, 30.58], [-0.58, 4.48, 29.48], [0.37, 2.9, 28.49], [3.75, 9.46, 28.13], [2.49, 8.22, 27.04], [0.76, 4.2, 26.1], [3.88, 7.83, 25.61], [-0.59, 4.57, 24.7], [0.08, 2.96, 23.7], [3.67, 9.67, 23.44], [2.65, 8.42, 22.26], [0.88, 3.94, 21.24]], "largest_force_eV_per_A": 0.055}, "notes_on_the_results": {"warnings": ["Alone, the slab of TaO₂ has rearranged, moving an atom of O by 1.3 Å. Its bare levels are that slab's, and the work is measured against it."]}, "run_times": ["structure search with the learned potential PET-MAD and D3 (139 atoms): 256 s on 16 vCPUs (Intel Xeon).", "r²SCAN+rVV10 relaxation of a slab in our DFT code, 5 runs (64 to 139 atoms): 46 to 653 s each on 16 vCPUs (AMD EPYC, Intel Xeon).", "r²SCAN+rVV10 single point of a slab in our DFT code, 5 runs (64 to 139 atoms): 48 to 393 s each on 16 vCPUs (AMD EPYC, Intel Xeon)."]}